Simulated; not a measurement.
{"material": "Au₃In on 6H-SiC(0001)", "family": "contacts to silicon carbide", "design": {"semiconductor": "6H-SiC", "face": "(0001)", "contact": "Au3In"}, "name": "Au₃In on 6H-SiC(0001)", "semiconductor": "6H-SiC", "semiconductor_face": "(0001)", "contact": "Au3In", "contact_structure": "relaxed from COD 1510500", "contact_space_group": "Pmmn", "spin": "none, so any magnetic order is left out", "terminating_element": null, "segregated_element": null, "method": "Periodic cells of alternating semiconductor and contact, each with two interfaces and its own orientation of the contact, which takes the strain. The learned potential PET-MAD chose each cell's endings and arrangement. Our DFT code then relaxed all but the semiconductor's middle in r²SCAN (PAW, 480 eV). A barrier joins r²SCAN's Fermi level to the bulk's HSE06 band edges through the electrostatic potential in that middle, with spin–orbit coupling in the valence edge. It is the named face's, and the interface energy is the mean of that face's and the opposite one's. The interface energy is against the bulk semiconductor and the strained contact, whose strain energy is the learned potential's, at the chemical potentials given, which are in the middle of any range that is left free, and against the pure element for any added atoms. That with no reservoir has each cell at the potentials that favour it least, of those that the two crystals allow. A relaxation has settled once its forces are under 0.12 eV/Å and the next step promises under 0.03 eV, or once they are under 0.35 eV/Å and two steps have gained under 0.03 eV.", "check_against_measurements": {"summary": "This method failed its comparison with measurements on such contacts. Against 8 published barriers of cleanly laid or reacted contacts on bare 6H-SiC, it was 0.39 eV off (root mean square), and 0.18 eV too high on average. Seven more, on oxygen-covered 3C-SiC, were 0.71 eV too low. Over all 15, the difference between two contacts was 0.51 eV off, which is worse than the 0.41 eV of predicting none, and had the right sign in only 12 of 23 pairs that differ by 0.2 eV or more. Most compounds, and interface energies, are unchecked. The calculated gaps are 0.11 to 0.14 eV under the measured ones in Hara's thesis (Kyoto University). So these values are this method's, and aren't known to be a real contact's.", "properties": {}}, "notes": ["on this polar face the barrier is rough, as the potential's slope in the semiconductor's middle is followed in a straight line to the face", "every interface is clean and at 0 K; the search lets the outer 3 to 4 Å of each crystal mix, which for a reactive metal can take up most or all of the contact, as that may be only 11 Å thick", "the search is short and can miss the lowest arrangement, and the barriers have no image lowering or band bending", "the k-mesh is shifted to leave out the zone's centre, so states at a band's very edge aren't sampled; a negative barrier means that the Fermi level lies in the band, and its size is rough", "VASP supplied the band edges' small steps from the k-mesh to the true extrema, and the spin–orbit shift", "the search could add or remove outer atoms, so the element that meets the contact needn't be the one that usually ends this face"], "electron_barrier_eV": 1.36, "hole_barrier_eV": 1.55, "hse06_band_gap_eV": 2.91, "interface_energy_J_per_m2": 1.47, "interface_energy_with_no_reservoir_J_per_m2": 1.66, "values_are": "means over the cells", "cells_without_a_result": 0, "barrier_standard_error_eV": 0.19, "barrier_standard_error_is": "from the 0.27 eV by which such a contact's cells usually scatter", "chemical_potentials_against_the_elements_eV": {"Si": -0.36, "C": -0.36, "Au": -0.1, "In": -0.29}, "cells": [{"contact_face": "(100)", "contact_strains_percent": [3.3, 2.0], "area_angstrom2": 32.8, "formula": "C36Au18In6Si36", "electron_barrier_eV": 1.38, "hole_barrier_eV": 1.53, "interface_energy_J_per_m2": 1.44, "rough_electron_barrier_at_the_opposite_face_eV": 2.54, "k_mesh": [6, 4, 1], "largest_force_eV_per_angstrom": 0.058, "relaxation_settled": true, "thickest_mixed_layer_angstrom": 0.0, "contact_atoms": 24, "contact_atoms_over_3.6_angstrom_from_the_semiconductors": 16, "structure_from_the_learned_potential": {"lattice_angstrom": [[0.0, 5.329, 0.0], [-6.153, 0.0, 0.0], [-1.523, -2.647, 36.972]], "species": ["Au", "Au", "Au", "In", "In", "Au", "Au", "Au", "C", "C", "C", "C", "Si", "Si", "Si", "Si", "C", "C", "C", "C", "Si", "Si", "Si", "Si", "C", "C", "C", "C", "Si", "Si", "Si", "Si", "C", "C", "C", "C", "Si", "Si", "Si", "Si", "C", "C", "C", "C", "Si", "Si", "Si", "Si", "C", "C", "C", "C", "Si", "Si", "Si", "Si", "C", "C", "C", "C", "Si", "Si", "Si", "Si", "C", "C", "C", "C", "Si", "Si", "Si", "Si", "C", "C", "C", "C", "Si", "Si", "Si", "Si", "Au", "Au", "Au", "In", "Au", "Au", "Au", "In", "In", "Au", "Au", "Au", "In", "Au", "Au", "Au"], "cartesian_positions_angstrom": [[-6.16, 1.736, -14.82], [-4.588, 4.45, -14.816], [-1.57, 4.449, -14.814], [-3.085, 1.758, -14.778], [-6.159, 3.53, -12.543], [-3.082, 3.588, -12.514], [-1.523, 0.872, -12.513], [-4.642, 0.87, -12.512], [-3.078, 3.55, -10.349], [-1.538, 0.887, -10.346], [-4.618, 0.887, -10.346], [-0.001, 3.55, -10.334], [-3.078, 1.774, -9.806], [-4.611, 4.442, -9.792], [-1.546, 4.442, -9.792], [-0.002, 1.768, -9.786], [-3.078, 1.775, -7.871], [-4.617, 4.441, -7.867], [-1.54, 4.439, -7.868], [-6.154, 1.776, -7.865], [-1.541, 2.662, -7.253], [-4.615, 2.664, -7.254], [-3.078, 0.0, -7.253], [-6.156, -0.002, -7.251], [-3.078, 5.329, -5.342], [-4.616, 2.664, -5.343], [-0.001, -0.001, -5.341], [-1.54, 2.664, -5.342], [-4.616, 4.44, -4.731], [-0.001, 1.776, -4.731], [-1.54, 4.44, -4.731], [-3.078, 1.776, -4.731], [-4.615, 4.441, -2.831], [0.0, 1.776, -2.831], [-1.538, 4.441, -2.831], [-3.077, 1.776, -2.831], [0.0, 3.553, -2.204], [-1.538, 0.888, -2.204], [-3.077, 3.553, -2.204], [-4.615, 0.888, -2.204], [0.0, 3.553, -0.317], [-1.538, 0.888, -0.317], [-3.077, 3.553, -0.317], [-4.615, 0.888, -0.317], [-3.077, 5.329, 0.314], [-4.615, 2.664, 0.314], [0.0, 0.0, 0.314], [-1.538, 2.664, 0.314], [-3.077, 5.329, 2.206], [-4.615, 2.664, 2.206], [0.0, 0.0, 2.206], [-1.538, 2.664, 2.206], [0.0, 3.553, 2.831], [-1.538, 0.888, 2.831], [-3.077, 3.553, 2.831], [-4.615, 0.888, 2.831], [-0.0, 3.554, 4.722], [-1.538, 0.889, 4.722], [-3.077, 3.554, 4.722], [-4.616, 0.89, 4.722], [-4.615, 4.442, 5.349], [-0.001, 1.778, 5.348], [-1.539, 4.441, 5.349], [-3.076, 1.777, 5.348], [-3.076, 1.778, 7.237], [-1.538, 4.441, 7.239], [-6.154, 1.778, 7.237], [-4.615, 4.442, 7.24], [-4.615, 2.663, 7.865], [-0.002, 5.332, 7.866], [-3.075, 5.332, 7.866], [-1.538, 2.666, 7.872], [-4.616, 2.664, 9.76], [-0.005, 5.333, 9.762], [-3.074, 5.334, 9.763], [-1.539, 2.666, 9.768], [-4.616, 4.443, 10.365], [-6.153, 1.779, 10.419], [-3.077, 1.78, 10.42], [-1.538, 4.444, 10.424], [-3.096, 1.798, 12.831], [-6.136, 1.8, 12.832], [-1.54, 4.391, 12.835], [-4.615, 4.464, 12.989], [-3.025, 3.513, 15.216], [-0.038, 3.512, 15.215], [-4.608, 0.933, 15.219], [-1.536, 0.88, 15.177], [-4.61, 4.416, 17.493], [-3.063, 1.777, 17.545], [-6.149, 1.778, 17.546], [-1.529, 4.482, 17.548], [-1.533, 0.915, 19.871], [-4.606, 0.846, 19.828], [-6.14, 3.547, 19.829], [-3.077, 3.547, 19.828]]}, "structure_relaxed_in_r2scan": {"lattice_angstrom": [[0.0, 5.329, 0.0], [-6.153, 0.0, 0.0], [-1.529, -2.612, 37.034]], "species": ["Au", "Au", "Au", "In", "In", "Au", "Au", "Au", "C", "C", "C", "C", "Si", "Si", "Si", "Si", "C", "C", "C", "C", "Si", "Si", "Si", "Si", "C", "C", "C", "C", "Si", "Si", "Si", "Si", "C", "C", "C", "C", "Si", "Si", "Si", "Si", "C", "C", "C", "C", "Si", "Si", "Si", "Si", "C", "C", "C", "C", "Si", "Si", "Si", "Si", "C", "C", "C", "C", "Si", "Si", "Si", "Si", "C", "C", "C", "C", "Si", "Si", "Si", "Si", "C", "C", "C", "C", "Si", "Si", "Si", "Si", "Au", "Au", "Au", "In", "Au", "Au", "Au", "In", "In", "Au", "Au", "Au", "In", "Au", "Au", "Au"], "cartesian_positions_angstrom": [[-6.157, 1.766, -14.802], [-4.637, 4.428, -14.801], [-1.522, 4.429, -14.802], [-3.08, 1.724, -14.816], [-6.156, 3.532, -12.487], [-3.078, 3.59, -12.512], [-1.555, 0.876, -12.504], [-4.603, 0.876, -12.504], [-3.078, 3.551, -10.345], [-1.536, 0.89, -10.339], [-4.62, 0.89, -10.34], [-0.001, 3.553, -10.312], [-3.078, 1.775, -9.789], [-4.611, 4.447, -9.773], [-1.545, 4.447, -9.773], [-0.001, 1.771, -9.772], [-3.078, 1.777, -7.872], [-4.614, 4.442, -7.866], [-1.541, 4.442, -7.866], [-6.154, 1.778, -7.864], [-1.542, 2.666, -7.246], [-4.613, 2.666, -7.246], [-3.078, 0.004, -7.244], [-6.154, 0.002, -7.246], [-3.077, 5.332, -5.343], [-4.615, 2.667, -5.344], [-0.0, 0.002, -5.344], [-1.539, 2.667, -5.344], [-4.615, 4.442, -4.726], [-0.0, 1.778, -4.727], [-1.539, 4.442, -4.726], [-3.077, 1.778, -4.726], [-4.615, 4.441, -2.831], [0.0, 1.776, -2.831], [-1.538, 4.441, -2.831], [-3.077, 1.776, -2.831], [0.0, 3.553, -2.204], [-1.538, 0.888, -2.204], [-3.077, 3.553, -2.204], [-4.615, 0.888, -2.204], [0.0, 3.553, -0.317], [-1.538, 0.888, -0.317], [-3.077, 3.553, -0.317], [-4.615, 0.888, -0.317], [-3.077, 5.329, 0.314], [-4.615, 2.664, 0.314], [0.0, 0.0, 0.314], [-1.538, 2.664, 0.314], [-3.077, 5.329, 2.206], [-4.615, 2.664, 2.206], [0.0, 0.0, 2.206], [-1.538, 2.664, 2.206], [0.0, 3.553, 2.831], [-1.538, 0.888, 2.831], [-3.077, 3.553, 2.831], [-4.615, 0.888, 2.831], [0.001, 3.552, 4.724], [-1.538, 0.887, 4.723], [-3.077, 3.553, 4.724], [-4.615, 0.889, 4.724], [-4.615, 4.443, 5.346], [-0.0, 1.777, 5.346], [-1.538, 4.44, 5.347], [-3.076, 1.777, 5.346], [-3.075, 1.777, 7.239], [-1.538, 4.44, 7.241], [-6.154, 1.776, 7.239], [-4.614, 4.442, 7.241], [-4.615, 2.662, 7.864], [-0.003, 5.331, 7.867], [-3.073, 5.332, 7.867], [-1.538, 2.666, 7.874], [-4.614, 2.659, 9.763], [-0.004, 5.335, 9.771], [-3.071, 5.335, 9.771], [-1.538, 2.667, 9.778], [-4.614, 4.439, 10.339], [-6.151, 1.779, 10.418], [-3.077, 1.78, 10.418], [-1.538, 4.442, 10.418], [-3.052, 1.792, 12.829], [-6.176, 1.792, 12.829], [-1.538, 4.419, 12.839], [-4.613, 4.4, 12.926], [-3.074, 3.537, 15.221], [0.005, 3.537, 15.221], [-4.612, 0.857, 15.188], [-1.535, 0.922, 15.252], [-4.61, 4.393, 17.592], [-3.072, 1.792, 17.566], [-6.148, 1.792, 17.566], [-1.533, 4.505, 17.583], [-1.533, 0.971, 19.855], [-4.609, 0.83, 19.901], [-6.13, 3.547, 19.895], [-3.089, 3.547, 19.894]]}}, {"contact_face": "(010)", "contact_strains_percent": [3.3, -2.4], "area_angstrom2": 49.2, "formula": "C48Au30In11Si54", "electron_barrier_eV": 1.34, "hole_barrier_eV": 1.57, "interface_energy_J_per_m2": 1.49, "rough_electron_barrier_at_the_opposite_face_eV": 1.15, "k_mesh": [6, 4, 1], "largest_force_eV_per_angstrom": 0.318, "relaxation_settled": true, "thickest_mixed_layer_angstrom": 0.0, "contact_atoms": 41, "contact_atoms_over_3.6_angstrom_from_the_semiconductors": 29, "structure_from_the_learned_potential": {"lattice_angstrom": [[0.0, 5.329, 0.0], [-9.23, 0.0, 0.0], [0.757, -1.449, 38.843]], "species": ["Au", "Au", "Au", "Au", "In", "In", "Au", "In", "Au", "Au", "Au", "Si", "Si", "Si", "Si", "Si", "Si", "C", "C", "C", "C", "C", "C", "Si", "Si", "Si", "Si", "Si", "Si", "C", "C", "C", "C", "C", "C", "Si", "Si", "Si", "Si", "Si", "Si", "C", "C", "C", "C", "C", "C", "Si", "Si", "Si", "Si", "Si", "Si", "C", "C", "C", "C", "C", "C", "Si", "Si", "Si", "Si", "Si", "Si", "C", "C", "C", "C", "C", "C", "Si", "Si", "Si", "Si", "Si", "Si", "C", "C", "C", "C", "C", "C", "Si", "Si", "Si", "Si", "Si", "Si", "C", "C", "C", "C", "C", "C", "Si", "Si", "Si", "Si", "Si", "Si", "C", "C", "C", "C", "C", "C", "Si", "Si", "Si", "Si", "Si", "Si", "Au", "Au", "Au", "Au", "In", "In", "Au", "Au", "Au", "Au", "In", "In", "Au", "Au", "Au", "Au", "Au", "Au", "In", "In", "Au", "Au", "Au", "Au", "Au", "Au", "In", "In", "Au", "Au"], "cartesian_positions_angstrom": [[-7.706, 3.928, -15.113], [-5.289, 2.277, -14.597], [-0.862, 2.231, -14.644], [-3.079, 4.192, -13.917], [-0.298, 5.101, -13.238], [-5.857, 5.108, -13.258], [-7.701, 1.966, -13.008], [-3.074, 1.446, -12.986], [-0.072, 3.369, -11.128], [-6.085, 3.374, -11.138], [-3.079, 3.39, -11.085], [-7.69, 4.75, -9.76], [-1.506, 4.85, -9.749], [-4.646, 4.85, -9.751], [-3.079, 1.404, -9.728], [-9.146, 1.425, -9.717], [-6.24, 1.428, -9.721], [-1.536, 4.456, -7.88], [-7.693, 4.437, -7.878], [-4.621, 4.454, -7.882], [-3.078, 1.767, -7.871], [-9.225, 1.759, -7.857], [-6.161, 1.76, -7.859], [-1.536, 2.669, -7.276], [-4.62, 2.668, -7.276], [-7.693, 2.662, -7.253], [-3.078, 5.323, -7.216], [-6.157, 5.321, -7.21], [-9.228, 5.32, -7.209], [-6.155, 5.325, -5.331], [-7.693, 2.668, -5.354], [-3.078, 5.327, -5.335], [-4.616, 2.667, -5.367], [-0.0, -0.005, -5.331], [-1.539, 2.668, -5.367], [-7.692, 4.438, -4.708], [-0.002, 1.778, -4.72], [-4.615, 4.436, -4.712], [-6.153, 1.78, -4.72], [-1.54, 4.436, -4.712], [-3.077, 1.78, -4.723], [-7.692, 4.441, -2.831], [0.0, 1.776, -2.831], [-4.615, 4.441, -2.831], [-6.153, 1.776, -2.831], [-1.538, 4.441, -2.831], [-3.077, 1.776, -2.831], [0.0, 3.553, -2.204], [-1.538, 0.888, -2.204], [-6.153, 3.553, -2.204], [-7.692, 0.888, -2.204], [-3.077, 3.553, -2.204], [-4.615, 0.888, -2.204], [0.0, 3.553, -0.317], [-1.538, 0.888, -0.317], [-6.153, 3.553, -0.317], [-7.692, 0.888, -0.317], [-3.077, 3.553, -0.317], [-4.615, 0.888, -0.317], [-6.153, 5.329, 0.314], [-7.692, 2.664, 0.314], [-3.077, 5.329, 0.314], [-4.615, 2.664, 0.314], [0.0, 0.0, 0.314], [-1.538, 2.664, 0.314], [-6.153, 5.329, 2.206], [-7.692, 2.664, 2.206], [-3.077, 5.329, 2.206], [-4.615, 2.664, 2.206], [0.0, 0.0, 2.206], [-1.538, 2.664, 2.206], [0.0, 3.553, 2.831], [-1.538, 0.888, 2.831], [-6.153, 3.553, 2.831], [-7.692, 0.888, 2.831], [-3.077, 3.553, 2.831], [-4.615, 0.888, 2.831], [-0.001, 3.551, 4.723], [-1.539, 0.887, 4.721], [-6.155, 3.552, 4.721], [-7.694, 0.888, 4.722], [-3.076, 3.553, 4.721], [-4.616, 0.889, 4.72], [-7.694, 4.441, 5.347], [-0.001, 1.775, 5.352], [-4.616, 4.442, 5.343], [-6.155, 1.776, 5.345], [-1.538, 4.441, 5.348], [-3.076, 1.776, 5.345], [-3.076, 1.777, 7.234], [-6.157, 1.778, 7.234], [-1.536, 4.443, 7.24], [-4.617, 4.443, 7.234], [-7.696, 4.444, 7.239], [-9.231, 1.778, 7.25], [-4.616, 2.662, 7.854], [-3.074, 5.33, 7.861], [-1.542, 2.671, 7.871], [-6.158, 5.33, 7.86], [-7.69, 2.671, 7.871], [-9.231, 5.328, 7.881], [-4.618, 2.658, 9.74], [-1.549, 2.677, 9.768], [-3.077, 5.328, 9.759], [-7.687, 2.676, 9.77], [-6.159, -0.002, 9.758], [-9.233, 5.329, 9.793], [-9.233, 1.794, 10.379], [-4.617, 4.43, 10.348], [-3.086, 1.775, 10.406], [-6.147, 1.774, 10.406], [-1.551, 4.448, 10.445], [-7.683, 4.449, 10.447], [-3.087, 1.743, 12.784], [-6.134, 1.746, 12.784], [-1.526, 4.48, 12.882], [-7.707, 4.488, 12.884], [-9.228, 1.991, 12.968], [-4.616, 4.339, 12.974], [-4.617, 0.84, 15.093], [-0.024, 0.363, 15.126], [-7.266, 2.496, 15.157], [-2.019, 2.476, 15.192], [-6.862, 5.176, 16.524], [-2.403, 5.126, 16.52], [-0.009, 3.499, 16.857], [-4.652, 3.465, 15.71], [-6.759, 2.577, 17.988], [-2.436, 2.535, 18.045], [0.042, 0.912, 18.097], [-4.632, 0.766, 18.076], [-0.042, 3.432, 19.718], [-4.583, 3.453, 19.608], [-6.934, 5.113, 19.565], [-2.294, 5.21, 19.49], [0.001, 0.705, 21.111], [-4.632, 0.683, 21.161], [-6.905, 2.403, 20.889], [-2.333, 2.432, 21.061], [-6.942, 5.083, 22.63], [-2.327, 5.211, 22.612], [-0.247, 3.298, 22.749], [-4.445, 3.317, 22.696]]}, "structure_relaxed_in_r2scan": {"lattice_angstrom": [[0.0, 5.329, 0.0], [-9.23, 0.0, 0.0], [0.795, -2.082, 38.694]], "species": ["Au", "Au", "Au", "Au", "In", "In", "Au", "In", "Au", "Au", "Au", "Si", "Si", "Si", "Si", "Si", "Si", "C", "C", "C", "C", "C", "C", "Si", "Si", "Si", "Si", "Si", "Si", "C", "C", "C", "C", "C", "C", "Si", "Si", "Si", "Si", "Si", "Si", "C", "C", "C", "C", "C", "C", "Si", "Si", "Si", "Si", "Si", "Si", "C", "C", "C", "C", "C", "C", "Si", "Si", "Si", "Si", "Si", "Si", "C", "C", "C", "C", "C", "C", "Si", "Si", "Si", "Si", "Si", "Si", "C", "C", "C", "C", "C", "C", "Si", "Si", "Si", "Si", "Si", "Si", "C", "C", "C", "C", "C", "C", "Si", "Si", "Si", "Si", "Si", "Si", "C", "C", "C", "C", "C", "C", "Si", "Si", "Si", "Si", "Si", "Si", "Au", "Au", "Au", "Au", "In", "In", "Au", "Au", "Au", "Au", "In", "In", "Au", "Au", "Au", "Au", "Au", "Au", "In", "In", "Au", "Au", "Au", "Au", "Au", "Au", "In", "In", "Au", "Au"], "cartesian_positions_angstrom": [[-7.706, 4.233, -14.982], [-5.273, 2.521, -14.452], [-0.868, 2.495, -14.49], [-3.065, 4.278, -13.918], [-0.353, 5.218, -13.106], [-5.783, 5.198, -13.138], [-7.686, 1.997, -13.072], [-3.076, 1.507, -13.01], [-0.093, 3.323, -11.137], [-6.057, 3.319, -11.148], [-3.077, 3.398, -11.027], [-7.684, 4.707, -9.761], [-1.441, 4.869, -9.744], [-4.718, 4.864, -9.745], [-3.079, 1.357, -9.764], [-9.085, 1.403, -9.712], [-6.296, 1.406, -9.712], [-1.528, 4.446, -7.878], [-7.691, 4.423, -7.871], [-4.626, 4.444, -7.878], [-3.077, 1.744, -7.894], [-9.216, 1.742, -7.852], [-6.166, 1.743, -7.851], [-1.533, 2.655, -7.294], [-4.619, 2.654, -7.292], [-7.691, 2.651, -7.248], [-3.077, 5.308, -7.219], [-6.158, 5.309, -7.199], [-9.224, 5.308, -7.199], [-6.155, 5.318, -5.322], [-7.692, 2.662, -5.348], [-3.077, 5.32, -5.336], [-4.613, 2.66, -5.374], [0.002, -0.011, -5.322], [-1.54, 2.66, -5.374], [-7.691, 4.43, -4.707], [-0.002, 1.775, -4.723], [-4.614, 4.428, -4.716], [-6.151, 1.775, -4.723], [-1.539, 4.428, -4.717], [-3.076, 1.775, -4.729], [-7.692, 4.441, -2.831], [0.0, 1.776, -2.831], [-4.615, 4.441, -2.831], [-6.153, 1.776, -2.831], [-1.538, 4.441, -2.831], [-3.077, 1.776, -2.831], [0.0, 3.553, -2.204], [-1.538, 0.888, -2.204], [-6.153, 3.553, -2.204], [-7.692, 0.888, -2.204], [-3.077, 3.553, -2.204], [-4.615, 0.888, -2.204], [0.0, 3.553, -0.317], [-1.538, 0.888, -0.317], [-6.153, 3.553, -0.317], [-7.692, 0.888, -0.317], [-3.077, 3.553, -0.317], [-4.615, 0.888, -0.317], [-6.153, 5.329, 0.314], [-7.692, 2.664, 0.314], [-3.077, 5.329, 0.314], [-4.615, 2.664, 0.314], [0.0, 0.0, 0.314], [-1.538, 2.664, 0.314], [-6.153, 5.329, 2.206], [-7.692, 2.664, 2.206], [-3.077, 5.329, 2.206], [-4.615, 2.664, 2.206], [0.0, 0.0, 2.206], [-1.538, 2.664, 2.206], [0.0, 3.553, 2.831], [-1.538, 0.888, 2.831], [-6.153, 3.553, 2.831], [-7.692, 0.888, 2.831], [-3.077, 3.553, 2.831], [-4.615, 0.888, 2.831], [-0.002, 3.552, 4.721], [-1.538, 0.889, 4.719], [-6.156, 3.555, 4.718], [-7.695, 0.889, 4.719], [-3.076, 3.555, 4.718], [-4.616, 0.892, 4.716], [-7.696, 4.443, 5.348], [-0.002, 1.777, 5.354], [-4.617, 4.444, 5.342], [-6.157, 1.778, 5.344], [-1.537, 4.443, 5.349], [-3.076, 1.778, 5.344], [-3.075, 1.779, 7.23], [-6.159, 1.779, 7.229], [-1.536, 4.445, 7.24], [-4.618, 4.444, 7.226], [-7.699, 4.445, 7.238], [-9.233, 1.779, 7.25], [-4.617, 2.663, 7.852], [-3.077, 5.331, 7.86], [-1.544, 2.673, 7.877], [-6.159, 5.332, 7.859], [-7.691, 2.672, 7.876], [-9.232, 5.331, 7.888], [-4.618, 2.658, 9.737], [-1.551, 2.679, 9.779], [-3.079, 5.333, 9.757], [-7.686, 2.678, 9.776], [-6.16, 0.004, 9.754], [-9.233, 5.332, 9.811], [-9.232, 1.801, 10.388], [-4.62, 4.432, 10.325], [-3.091, 1.776, 10.407], [-6.147, 1.776, 10.406], [-1.56, 4.45, 10.434], [-7.677, 4.448, 10.434], [-3.112, 1.749, 12.78], [-6.124, 1.746, 12.778], [-1.528, 4.553, 12.862], [-7.715, 4.556, 12.86], [-9.238, 2.069, 12.978], [-4.629, 4.401, 12.928], [-4.627, 0.933, 15.136], [0.016, 0.372, 15.085], [-7.193, 2.455, 15.197], [-2.024, 2.445, 15.19], [-6.838, 5.135, 16.537], [-2.384, 5.137, 16.501], [0.009, 3.487, 16.827], [-4.61, 3.581, 15.584], [-6.79, 2.584, 18.047], [-2.413, 2.595, 18.051], [0.027, 0.884, 18.019], [-4.612, 0.811, 18.086], [-0.033, 3.471, 19.691], [-4.584, 3.489, 19.575], [-6.909, 5.192, 19.538], [-2.296, 5.248, 19.445], [0.033, 0.766, 21.028], [-4.677, 0.722, 21.221], [-6.901, 2.488, 20.888], [-2.347, 2.442, 21.027], [-6.99, 4.873, 22.509], [-2.276, 5.163, 22.416], [-0.222, 3.167, 22.74], [-4.479, 3.297, 22.654]]}}], "notes_on_the_results": {"notes": ["the search could add or remove atoms at the chemical potentials given, as if from a reservoir, and the interface energy includes what that gained; had the two crystals been their only source, with pure elements left over, the same cells would give 1.66 J/m², or less if those elements reacted in turn"]}, "run_times": ["structure search with the learned potential PET-MAD, 2 runs (96 to 143 atoms): 498 to 776 s each on 16 vCPUs (AMD EPYC).", "r²SCAN relaxation in our DFT code, 2 runs (96 to 143 atoms): 86 to 350 s each on 16 vCPUs (AMD EPYC).", "r²SCAN single point in our DFT code (96 atoms): 144 s on 16 vCPUs (AMD EPYC).", "r²SCAN single point in our DFT code (143 atoms): 291 s on 16 vCPUs (Intel Xeon)."]}